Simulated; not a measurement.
{"formula": "Cs3Be2PaO6", "space_group": "P-3m1", "property": "elastic stiffness", "method": {"name": "r²SCAN, from the stresses under strains of about 1% with the atoms relaxed, at 0 K", "program": "dft", "known_error": "In our tests of r²SCAN on semiconductors and insulators without moments, the bulk modulus was typically 6% from the measured one (167 crystals), and the shear modulus 4%, mostly too high (57), but no tested crystal had Pa."}, "notes": ["The constants are the independent ones, in Voigt's notation, with x along a and y in the plane of a and b.", "The first three moduli are a polycrystal's, as Hill's means of Reuss's and Voigt's bounds, and they give the sound speeds and the Debye temperature. The hydrostatic bulk modulus is a single crystal's, in the limit of zero pressure. The minimum conductivity is Cahill's estimate of what vibrations alone would carry in the same solid fully disordered, at high temperature, and isn't the crystal's.", "An elastically stable crystal can still have unstable vibrations.", "The values leave out spin–orbit coupling.", "The remaining notes are on the crystal's structure and ground state.", "Few compounds of Pa have been made, so a missing competing phase is likelier than usual.", "Where empty 5f levels set the gap, that in r²SCAN can be far narrower than a hybrid functional's, and we haven't tested it against measurement."], "caution": "Some of these results are doubtful; see the notes after them.", "structure": {"cell": {"a": 5.804, "c": 7.653}, "sites": [["Cs", "1a", 0, 0, 0], ["Cs", "2d", "1/3", "2/3", 0.2312], ["Be", "2d", "1/3", "2/3", 0.6657], ["Pa", "1b", 0, 0, 0.5], ["O", "6i", 0.1779, 0.8221, 0.6674]], "relaxed_in": "r²SCAN", "starting_structure": "a calculated one from the Alexandria database"}, "values": {"bulk_modulus_GPa": 50.7, "shear_modulus_GPa": 24.9, "young_modulus_GPa": 64.3, "poisson_ratio": 0.29, "elastically_stable": true, "elastic_constants_GPa": {"C11": 149, "C12": 43.1, "C13": 19.1, "C33": 55.8, "C44": 9.3, "C14": -1.4}, "density_g_per_cm3": 5.53, "hydrostatic_bulk_modulus_GPa": 44.0, "bulk_modulus_bounds_GPa": [44.0, 57.4], "shear_modulus_bounds_GPa": [17.4, 32.5], "universal_anisotropy_index": 4.6, "bulk_over_shear_modulus": 2.03, "young_moduli_along_x_y_z_GPa": [133, 133, 52.0], "linear_compressibilities_along_x_y_z_per_TPa": [3.67, 3.67, 15.4], "longitudinal_sound_speed_km_per_s": 3.9, "transverse_sound_speed_km_per_s": 2.12, "mean_sound_speed_km_per_s": 2.37, "debye_temperature_K": 266, "minimum_lattice_thermal_conductivity_W_per_m_K": 0.65}, "ground_state": {"method": "r²SCAN", "program": "dft", "energy_above_hull_meV_per_atom": 14, "magnetic_order": "none"}, "notes_on_the_results": {"notes": ["The crystal is so anisotropic that its polycrystal's shear modulus, and what follows from that, is only a rough guide."]}, "run_times": {"this_property": ["r²SCAN relaxation in a fixed cell for the elastic constants, 4 runs (12 atoms, 100 k-points): from 10 s (6 steps) to 18 s (5 steps) on 16 vCPUs, summing to 52 s.", "r²SCAN relaxation in a fixed cell for the elastic constants (12 atoms, 100 k-points, 2 steps): 11 s on 4 vCPUs (Intel Xeon).", "Together these used 15 vCPU-minutes."]}}